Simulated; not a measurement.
{"formula": "V3Co", "space_group": "Pm-3n", "property": "surface energy and work function", "of": {"face": "(1 1 0)", "terminations": ["V, with Co at 0.82 Å beneath it as cut", "V, with V at 0.82 Å and Co at 1.63 Å beneath it as cut"]}, "method": {"name": "r²SCAN on a slab", "program": "dft", "known_error": "In our r²SCAN tests, work functions were 0.2 eV too low on average and up to 0.7 (37 faces of 16 crystals), and five elements' mean surface energies within 21% of measurement; compounds' are untested."}, "notes": ["The slab has no spin, so any moment that Co would take up at the face is left out.", "The surface stress is rough: in our test on one face of a metal, it went from 0.8 to 1.9 N/m with the mesh and the thickness.", "The cut breaks 46.5 V–V (2.31 to 2.83 Å) and 26.6 V–Co (2.58 Å) bonds per nm², for the two new faces together.", "The slab's two sides differ, so its energy and stress are their means, and any pair of numbers is in the order of the terminations.", "The slab is bare and stoichiometric. A learned potential (PET-OMat) chose its cut and starting positions, from which r²SCAN relaxed it, with its middle held. A reconstruction may have been missed, and no other thickness was tried."], "values": {"mean_surface_energy_J_per_m2": 3.4, "work_function_eV": [3.79, 4.21], "mean_tensile_surface_stress_averaged_over_directions_N_per_m": 2.0, "outer_atoms_move_out_from_slab_middle_A": [{"V": -0.14}, {"V": -0.23}]}, "structure": {"cell": {"a": 4.616}, "sites": [["V", "6c", 0.25, 0, 0.5], ["Co", "2a", 0, 0, 0]], "relaxed_in": "r²SCAN", "starting_structure": "a calculated one from the Materials Project", "slab": {"atoms": 32, "thickness_A": 13.1, "surface_cell": {"a": 4.62, "b": 6.53, "gamma": 90.0}}}, "ground_state": {"method": "r²SCAN", "program": "dft", "energy_above_hull_meV_per_atom": 0, "magnetic_order": "none"}, "notes_on_the_results": {"notes": ["Another cut of this face gives 3.42 J/m²."]}, "run_times": {"this_property": ["The learned potential PET-OMat, first guess at the structure, which DFT may not use (8 atoms): 9 s on 4 vCPUs (Intel Xeon).", "The learned potential PET-OMat, screening and relaxations of candidate slabs, 4 runs (at most 112 atoms): from 40 s (1 face) to 1.7 min (8 faces) on 16 vCPUs (AMD EPYC), summing to 4.3 min.", "r²SCAN relaxation in a fixed cell, 7 runs (cell with vacuum): from 2.2 min (24 atoms, 64 k-points, 6 steps) to 23 min (64 atoms, 24 k-points, 6 steps) on 16 vCPUs, summing to 54 min.", "r²SCAN single point, 11 runs: from 28 s (16 atoms, 1,215 k-points) to 9.7 min (64 atoms, 45 k-points, cell with vacuum) on 16 vCPUs, summing to 36 min.", "r²SCAN single point, 3 runs (8 atoms): from 18 s to 54 s (both of those: 2,160 k-points) on 4 vCPUs (AMD EPYC), summing to 1.9 min.", "Together these used 25 vCPU-hours.", "These runs were for 7 cuts of its faces together."]}}